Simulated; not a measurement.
{"formula": "WPd5Cu4", "space_group": "P4/mmm", "property": "optical response and colour of a metal", "method": {"name": "r²SCAN", "program": "dft", "known_error": "In our tests on 21 metals, its reflectance near 633 nm missed the measured one by 4 percentage points in the median, but by 19 to 28 in copper, TiN and AuAl₂, and in an earlier test by 38 in VN."}, "notes": ["The spectrum is that of independent particles, without local fields or spin–orbit coupling. The free electrons' damping isn't calculated, but taken as 0.1 eV. The transitions between bands are smeared by 0.1 eV, and their lifetimes, which would smooth peaks and dips, are left out.", "A reflectance is a flat surface's at normal incidence, and the colour is that of its mirror reflection in daylight. They and ε are means over polarisations. The film is free-standing and has that mean ε, and the sunlight is AM1.5G. The sphere is far smaller than the wavelength, and a value for a range is a mean over photon energy.", "r²SCAN puts the filled d bands of Cu too high, so any transitions from them begin too low, in a true metal by some tenths of an eV.", "The lowest plasmon is taken as the first energy at which ε₁ rises through zero with an ε₂ under 2, or under 5 if that zero is sharp."], "structure": {"cell": {"a": 2.792, "c": 17.45}, "sites": [["W", "1a", 0, 0, 0], ["Pd", "1d", 0.5, 0.5, 0.5], ["Pd", "2h", 0.5, 0.5, 0.109], ["Pd", "2h", 0.5, 0.5, 0.306], ["Cu", "2g", 0, 0, 0.2101], ["Cu", "2g", 0, 0, 0.4031]], "relaxed_in": "r²SCAN", "starting_structure": "a calculated one from the Alexandria database"}, "values": {"unscreened_plasma_energy_of_free_electrons_eV": 5.33, "least_unscreened_plasma_energy_over_polarisations_eV": 4.29, "polarisation_of_plasmon_and_onset": "across c", "lowest_plasmon_eV": null, "interband_onset_eV": null, "reflectance_percent": {"450 nm": 58, "550 nm": 59, "633 nm": 62, "650 nm": 63}, "permittivity_at_633_nm": {"ε1": -6.7, "ε2": 21}, "interband_ε2": {"0.5 eV": 81, "0.75 eV": 65, "1 eV": 45, "1.25 eV": 36, "1.5 eV": 25, "2 eV": 20, "3 eV": 14, "5 eV": 6.3}, "plasmonic_quality_−ε1/ε2_at_633_nm": 0.32, "colour_CIELAB": {"L*": 82, "a*": 2, "b*": 2, "C*": 2}, "sunlight_absorbed_by_an_opaque_piece_percent": 33, "daylight_through_a_10_nm_film_percent": 22, "width_of_hyperbolic_range_eV": 0.0, "absorption_of_a_small_sphere_in_water_um2_per_um3": {"400 to 700 nm": 15, "700 to 1350 nm": 4.1}, "mean_interband_ε2_from_800_to_2500_nm": 48}, "ground_state": {"method": "r²SCAN", "program": "dft", "energy_above_hull_meV_per_atom": 32, "magnetic_order": "none"}, "notes_on_the_results": {"notes": ["The free electrons' plasma energy is 5.33 eV (5.8 across c and 4.3 along c). The plasmon is given for light polarised across c, where the crystal conducts best. That polarisation's ε₁ first rises through zero at 8.43 eV, but with an ε₂ of 2.5 that is too damped to count as a plasmon. With such a loss a zero counts only if its width is under a fifth of its energy, and this one's width is 7.45 eV. That polarisation has no plasmon up to 24 eV.", "For light polarised across c, the ε₂ of the transitions between bands is already over 1 at 0.3 eV, the lowest energy that is looked at, so no onset is given.", "At 633 nm, depending on the polarisation, it reflects 60% across c and 66% along c, a contrast of 6 points.", "The absorption of a small sphere of it in water has no strong, clear peak between 0.5 and 5 eV, but rises to 79 μm² per μm³ by 5 eV. The sphere's plasmon needs ε₁ near −3.5 and a small ε₂."]}, "run_times": {"this_property": ["r²SCAN single point with independent-particle optics (10 atoms, 484 k-points, 242-point k-mesh for the optics, 166 bands, k·p interpolation between the k-points): 96 s on 4 vCPUs (AMD EPYC)."]}}